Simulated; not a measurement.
{"formula": "CaTi4S8", "space_group": "C2/m", "property": "electric field gradients and quadrupole couplings", "method": {"name": "r²SCAN", "program": "dft", "known_error": "In our tests on 74 crystals, none a known magnet or with a U, 83 quadrupole couplings lay typically 10% from the measured ones, but small ones can be far off, and in four salts with nearly degenerate d orbitals Fe's Mössbauer splittings were mostly 1.6 to 3 times too large."}, "notes": ["The gradients are for atoms at rest. Vzz is the tensor's principal value of largest size. A coupling is the size of eQVzz/h, for the isotope's tabulated quadrupole moment Q (Stone, IAEA, INDC(NDS)-0833, 2021). A site's number counts its element's sites in the structure's order.", "The gradients are those of the magnetic state, whose order, uneven filling of the orbitals or slight distortion can give a site a gradient or an asymmetry that the structure's symmetry forbids. Where it makes a site's atoms differ, the largest is given. An NQR line leaves out the hyperfine field of that order, which would split it."], "caution": "Some of these results are doubtful; see the notes after them.", "values": {"sites": {"Ca": {"Vzz_1e21_V_per_m2": -2.86, "asymmetry": 0.13, "isotope": "43Ca", "quadrupole_coupling_size_MHz": 2.82, "highest_NQR_line_MHz": 0.603}, "Ti1": {"Vzz_1e21_V_per_m2": -2.18, "asymmetry": 0.22, "Vzz_axis": "at 50° to its shortest bond (to S)", "isotope": "49Ti", "quadrupole_coupling_size_MHz": 13.0, "highest_NQR_line_MHz": 2.78}, "Ti2": {"Vzz_1e21_V_per_m2": -2.41, "asymmetry": 0.17, "Vzz_axis": "at 47° to its shortest bond (to S)", "isotope": "49Ti", "quadrupole_coupling_size_MHz": 14.4, "highest_NQR_line_MHz": 3.07}, "S1": {"Vzz_1e21_V_per_m2": -1.14, "asymmetry": 0.92, "isotope": "33S", "quadrupole_coupling_size_MHz": 1.91, "highest_NQR_line_MHz": 1.08}, "S2": {"Vzz_1e21_V_per_m2": -1.3, "asymmetry": 0.13, "isotope": "33S", "quadrupole_coupling_size_MHz": 2.18, "highest_NQR_line_MHz": 1.09}, "S3": {"Vzz_1e21_V_per_m2": 1.1, "asymmetry": 0.99, "isotope": "33S", "quadrupole_coupling_size_MHz": 1.84, "highest_NQR_line_MHz": 1.06}}}, "structure": {"cell": {"a": 11.896, "b": 6.867, "c": 9.013, "beta": 130.55}, "sites": [["Ca", "2a", 0, 0, 0], ["Ti", "4h", 0, 0.2576, 0.5], ["Ti", "4i", 0.2571, 0, 0.509], ["S", "4i", 0.0162, 0, 0.7026], ["S", "4i", 0.4785, 0, 0.2885], ["S", "8j", 0.2302, 0.2487, 0.2898]], "relaxed_in": "r²SCAN", "starting_structure": "a calculated one from the Alexandria database"}, "ground_state": {"method": "r²SCAN", "program": "dft", "energy_above_hull_meV_per_atom": 6, "magnetic_order": "ferrimagnetic", "kind_of_order_is_decided_in_this_method": false}, "notes_on_the_results": {"notes": ["At Ca, S1, S2 and S3, a coarser mesh of k-points may change the gradient by up to a quarter, or by 0.04 × 10²¹ V/m² where it is small.", "Where the asymmetry is near 1, Vzz's sign and axis say little.", "The remaining notes are on the crystal's structure and ground state.", "The crystal lies 6 meV per atom above another structure of this formula, one from the Materials Project in space group R-3m.", "The magnetic order is undecided, since the lowest states are too close to rank with confidence. DFT often gives a metal weak moments that the real one lacks, so this one's may not be real."]}, "run_times": {"this_property": ["r²SCAN single point with electric field gradients, 2 runs (13 atoms, spin-polarised): 79 s (294 k-points) and 2.1 min (672 k-points) on 16 vCPUs (AMD EPYC)."]}}